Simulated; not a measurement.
{"formula": "DyPdAl", "space_group": "Pnma", "property": "plasma frequency and Fermi velocity", "method": {"name": "r²SCAN", "program": "Our DFT code and BoltzTraP2 26.3.1", "known_error": "In our tests on 28 metals, its plasma frequencies missed the measured ones by 13% in the median and were mostly too high, most of all in the magnets Fe and FeSn, at 1.7 and 2.6 times the measured."}, "notes": ["BoltzTraP2 interpolated the bands from 2610 irreducible k-points. The sums over the Fermi surface are at 300 K, without spin–orbit coupling. The plasma frequency is Drude's, unscreened. All electrons are taken to have one mean free path λ, which isn't calculated. Correlations that make electrons heavier are left out.", "The remaining notes are on the crystal's structure and ground state.", "Dy is calculated as trivalent, with its 4f electrons held in the core, so their moment and levels are left out. Its PAW file is pslibrary's, regenerated with an added f projector that was set by agreement with VASP."], "caution": "The crystal's structure or ground state is in some doubt; see the notes after the results.", "structure": {"cell": {"a": 6.872, "b": 4.429, "c": 7.732}, "sites": [["Dy", "4c", 0.0349, 0.25, 0.1793], ["Pd", "4c", 0.271, 0.25, 0.881], ["Al", "4c", 0.1416, 0.25, 0.5619]], "relaxed_in": "r²SCAN", "starting_structure": "a calculated one from the Materials Project"}, "values": {"plasma_frequency_eV": 3.56, "rms_fermi_velocity_1e5_m_per_s": 4.77, "resistivity_times_mean_free_path_1e-16_ohm_m2": 20.0, "lowest_plasma_frequency_eV": 2.82, "highest_plasma_frequency_eV": 4.07, "resistivity_times_mean_free_path_along_best_axis_1e-16_ohm_m2": 16.3, "resistivity_times_mean_free_path_along_worst_axis_1e-16_ohm_m2": 26.4}, "ground_state": {"method": "r²SCAN", "program": "our DFT code", "energy_above_hull_meV_per_atom": 0, "magnetic_order_without_4f_moments": "none"}, "notes_on_the_results": {"notes": ["The plasma frequency is 4.07 eV along b, 3.68 along a and 2.82 along c, with a root mean square of 3.56. On their own k-mesh, these sums have 0.42 states per eV and atom at the Fermi level.", "The resistivity times λ is 16.3 × 10⁻¹⁶ Ω m² along b, 19.6 along a and 26.4 along c, with a harmonic mean of 20.0.", "The remaining notes are on the crystal's structure and ground state.", "Learned potentials relaxed some other structures of this formula and put them higher, and DFT didn't calculate them, so one may still be lower."]}, "run_times": {"this_property": ["Our DFT code, r²SCAN single point with band energies, 11 runs (12 atoms, 200 k-points): from 12 s (bands at 69 k-points) to 52 s (bands at 870 k-points) on 16 vCPUs (AMD EPYC), summing to 4.3 min.", "BoltzTraP2, band interpolation and Boltzmann transport, 5 runs (12 atoms, 8 bands): from 5 s (69 irreducible k-points) to 55 s (2,610 irreducible k-points) on 4 vCPUs (AMD EPYC), summing to 83 s.", "Together these used 74 vCPU-minutes."]}}